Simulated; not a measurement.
{"material": "amorphous Ta₀.₉La₀.₁O₁.₇₅N₀.₄₄ on 4H-SiC", "family": "amorphous insulators on GaN and silicon carbide", "design": {"channel": "4H-SiC", "host": "Ta", "guest": "La", "share": 0.1, "nitrogen": 0.2}, "what": "one periodic stack of amorphous Ta₀.₉La₀.₁O₁.₇₅N₀.₄₄ and 4H-SiC(0001), with two interfaces", "formula": "La3Ta26C120H24N15O59Si120", "method": "Quenched from the melt with the learned potential PET-MAD, and partly relaxed in r²SCAN with the channel's inner planes held. The barriers use this stack's line-up, HSE06 edges for the channel, and dielectric-dependent PBE0 edges for the vibrating glass. The channel is two mirrored halves, whose backs are capped with hydrogen and face each other across a gap.", "check_against_measurements": {"summary": "Barriers for holes were compared with 18 photoemission values from three groups, mostly of simple oxides on GaN. A change of insulator within one group's values was 0.63 eV off, against 1.03 eV for predicting no change, but among the metal oxides alone it was hardly better than predicting no change. Barriers for electrons failed the same check (1.6 eV off, no better than no change), and oxynitrides, the interface's own dipole and the other properties are unchecked.", "properties": {"barrier for holes": {"bar": "missed, with an error in a change of 0.63 eV, where 0.5 was allowed and predicting no change gives 1.03", "least_change_taken_as_resolved": "0.65 eV"}}, "failed": {"barrier for electrons": "an error in a change of 1.63 eV, against a bar of 0.50 and 1.60 for predicting no change"}}, "known_limit": "Against 12 measured cases on GaN and SiC, ten of this method's conduction edges were within about 0.8 eV, as often high as low. MgO's was about 3 eV too low, and that of an oxide of Al and Ti 1.5 eV too high. So a change in the barrier for electrons between insulators was no better than predicting none.", "caveats": ["By our own rule, a cell is partly crystallised if its cations' strongest Bragg peak is over half a perfect crystal's. Glassy ones have 0.15 to 0.4 of it, and some lie between.", "The hybrid's gaps of these glasses can miss those of real films by about 2 eV either way. Silica's is 9.9 eV against a measured 8.9 (Afanas'ev and Stesmans, 2000), and MgO's barriers on GaN are 2.3 eV for holes and 0.1 for electrons, against a measured 1.2 and 2.8 (Supardan and colleagues, 2019)."], "quench_ps": 13.8, "partly_crystallised": false, "strongest_bragg_peak_of_the_cations": 0.364, "barriers_ev": {"electrons": -0.078, "holes": 1.328}, "r2scan_gap_at_one_k_point_ev": 2.593, "largest_force_left_ev_angstrom": 0.301, "structure_from_learned_potential": {"lattice_angstrom": [[9.228, 5.328, 0.0], [-9.228, 5.328, 0.0], [0.0, 0.0, 43.448]], "sites_fractional": [["Si", 0.9989, 0.505, 0.63], ["Si", 0.1667, 0.8351, 0.63], ["Si", 0.9986, 0.0056, 0.6303], ["Si", 0.1672, 0.3358, 0.6303], ["Si", 0.3293, 0.6673, 0.6301], ["Si", 0.3278, 0.1655, 0.6306], ["Si", 0.4976, 0.5046, 0.6304], ["Si", 0.6666, 0.8354, 0.6296], ["Si", 0.4998, 0.0064, 0.633], ["Si", 0.6671, 0.334, 0.6313], ["Si", 0.8303, 0.6663, 0.6303], ["Si", 0.8278, 0.166, 0.6315], ["C", 0.1654, 0.6689, 0.6154], ["C", 0.3326, 0.0019, 0.6163], ["C", 0.1658, 0.1697, 0.6155], ["C", 0.3315, 0.5024, 0.6155], ["C", 0.4978, 0.836, 0.6177], ["C", 0.4984, 0.3348, 0.6182], ["C", 0.6651, 0.6678, 0.616], ["C", 0.8316, 0.0028, 0.6155], ["C", 0.665, 0.1684, 0.6164], ["C", 0.8311, 0.5003, 0.6158], ["C", 0.9986, 0.8355, 0.6173], ["C", 0.9978, 0.3346, 0.6179], ["Si", 0.1666, 0.6671, 0.5723], ["Si", 0.3334, 0.0003, 0.5729], ["Si", 0.1665, 0.1671, 0.5725], ["Si", 0.333, 0.5004, 0.5724], ["Si", 0.4995, 0.8342, 0.5733], ["Si", 0.4998, 0.3334, 0.5734], ["Si", 0.6664, 0.6667, 0.5726], ["Si", 0.8331, 0.0008, 0.5726], ["Si", 0.6662, 0.1667, 0.573], ["Si", 0.8328, 0.4997, 0.5726], ["Si", 0.9997, 0.8337, 0.5731], ["Si", 0.9993, 0.3332, 0.5733], ["C", 0.1667, 0.5, 0.5584], ["C", 0.3333, 0.8333, 0.5584], ["C", 0.1667, 1.0, 0.5584], ["C", 0.3333, 0.3333, 0.5584], ["C", 0.5, 0.6667, 0.5584], ["C", 0.5, 0.1667, 0.5584], ["C", 0.6667, 0.5, 0.5584], ["C", 0.8333, 0.8333, 0.5584], ["C", 0.6667, 1.0, 0.5584], ["C", 0.8333, 0.3333, 0.5584], ["C", 0.0, 0.6667, 0.5584], ["C", 0.0, 0.1667, 0.5584], ["Si", 0.1667, 0.5, 0.5148], ["Si", 0.3333, 0.8333, 0.5148], ["Si", 0.1667, 1.0, 0.5148], ["Si", 0.3333, 0.3333, 0.5148], ["Si", 0.5, 0.6667, 0.5148], ["Si", 0.5, 0.1667, 0.5148], ["Si", 0.6667, 0.5, 0.5148], ["Si", 0.8333, 0.8333, 0.5148], ["Si", 0.6667, 1.0, 0.5148], ["Si", 0.8333, 0.3333, 0.5148], ["Si", 0.0, 0.6667, 0.5148], ["Si", 0.0, 0.1667, 0.5148], ["C", 0.1667, 0.6667, 0.5003], ["C", 0.3333, 0.0, 0.5003], ["C", 0.1667, 0.1667, 0.5003], ["C", 0.3333, 0.5, 0.5003], ["C", 0.5, 0.8333, 0.5003], ["C", 0.5, 0.3333, 0.5003], ["C", 0.6667, 0.6667, 0.5003], ["C", 0.8333, 0.0, 0.5003], ["C", 0.6667, 0.1667, 0.5003], ["C", 0.8333, 0.5, 0.5003], ["C", 0.0, 0.8333, 0.5003], ["C", 0.0, 0.3333, 0.5003], ["Si", 0.1667, 0.6667, 0.4569], ["Si", 0.3333, 0.0, 0.4569], ["Si", 0.1667, 0.1667, 0.4569], ["Si", 0.3333, 0.5, 0.4569], ["Si", 0.5, 0.8333, 0.4569], ["Si", 0.5, 0.3333, 0.4569], ["Si", 0.6667, 0.6667, 0.4569], ["Si", 0.8333, 0.0, 0.4569], ["Si", 0.6667, 0.1667, 0.4569], ["Si", 0.8333, 0.5, 0.4569], ["Si", 0.0, 0.8333, 0.4569], ["Si", 0.0, 0.3333, 0.4569], ["C", 1.0, 0.5, 0.4425], ["C", 0.1667, 0.8333, 0.4425], ["C", 0.0, 0.0, 0.4425], ["C", 0.1667, 0.3333, 0.4425], ["C", 0.3333, 0.6667, 0.4425], ["C", 0.3333, 0.1667, 0.4425], ["C", 0.5, 0.5, 0.4425], ["C", 0.6667, 0.8333, 0.4425], ["C", 0.5, 1.0, 0.4425], ["C", 0.6667, 0.3333, 0.4425], ["C", 0.8333, 0.6667, 0.4425], ["C", 0.8333, 0.1667, 0.4425], ["Si", 1.0, 0.5, 0.3989], ["Si", 0.1667, 0.8333, 0.3989], ["Si", 0.0, 0.0, 0.3989], ["Si", 0.1667, 0.3333, 0.3989], ["Si", 0.3333, 0.6667, 0.3989], ["Si", 0.3333, 0.1667, 0.3989], ["Si", 0.5, 0.5, 0.3989], ["Si", 0.6667, 0.8333, 0.3989], ["Si", 0.5, 1.0, 0.3989], ["Si", 0.6667, 0.3333, 0.3989], ["Si", 0.8333, 0.6667, 0.3989], ["Si", 0.8333, 0.1667, 0.3989], ["C", 0.1667, 0.6667, 0.3844], ["C", 0.3333, 0.0, 0.3844], ["C", 0.1667, 0.1667, 0.3844], ["C", 0.3333, 0.5, 0.3844], ["C", 0.5, 0.8333, 0.3844], ["C", 0.5, 0.3333, 0.3844], ["C", 0.6667, 0.6667, 0.3844], ["C", 0.8333, 0.0, 0.3844], ["C", 0.6667, 0.1667, 0.3844], ["C", 0.8333, 0.5, 0.3844], ["C", 0.0, 0.8333, 0.3844], ["C", 0.0, 0.3333, 0.3844], ["H", 0.1667, 0.6667, 0.3598], ["H", 0.3333, 0.0, 0.3598], ["H", 0.1667, 0.1667, 0.3598], ["H", 0.3333, 0.5, 0.3598], ["H", 0.5, 0.8333, 0.3598], ["H", 0.5, 0.3333, 0.3598], ["H", 0.6667, 0.6667, 0.3598], ["H", 0.8333, 0.0, 0.3598], ["H", 0.6667, 0.1667, 0.3598], ["H", 0.8333, 0.5, 0.3598], ["H", 0.0, 0.8333, 0.3598], ["H", 0.0, 0.3333, 0.3598], ["Si", 0.998, 0.4995, 0.9995], ["Si", 0.1637, 0.8367, 1.0], ["Si", 0.0015, 0.001, 0.0001], ["Si", 0.1645, 0.3346, 0.9995], ["Si", 0.3281, 0.6646, 0.9976], ["Si", 0.3339, 0.1732, 0.0007], ["Si", 0.5017, 0.5064, 0.999], ["Si", 0.6691, 0.8369, 0.0004], ["Si", 0.4993, 0.0051, 0.0004], ["Si", 0.6674, 0.3351, 0.9996], ["Si", 0.832, 0.6662, 0.0021], ["Si", 0.8318, 0.1682, 0.0003], ["C", 0.1649, 0.6688, 0.0135], ["C", 0.3315, 0.0036, 0.0144], ["C", 0.1664, 0.1692, 0.0144], ["C", 0.333, 0.5016, 0.0137], ["C", 0.4975, 0.8341, 0.0125], ["C", 0.5022, 0.3384, 0.0139], ["C", 0.6663, 0.6689, 0.0151], ["C", 0.8352, 0.0026, 0.0146], ["C", 0.666, 0.1695, 0.0149], ["C", 0.8327, 0.4994, 0.0147], ["C", 0.998, 0.834, 0.0152], ["C", 0.9996, 0.335, 0.0146], ["Si", 0.1665, 0.6669, 0.0574], ["Si", 0.3329, 0.0006, 0.0579], ["Si", 0.1665, 0.1672, 0.0579], ["Si", 0.3333, 0.5004, 0.0574], ["Si", 0.4991, 0.833, 0.0571], ["Si", 0.5006, 0.3344, 0.0577], ["Si", 0.6663, 0.6669, 0.0582], ["Si", 0.8339, 0.0004, 0.0579], ["Si", 0.6667, 0.1674, 0.0581], ["Si", 0.8332, 0.4993, 0.0581], ["Si", 0.9996, 0.8335, 0.0583], ["Si", 0.0002, 0.3338, 0.0578], ["C", 0.1667, 0.5, 0.0723], ["C", 0.3333, 0.8333, 0.0723], ["C", 0.1667, 1.0, 0.0723], ["C", 0.3333, 0.3333, 0.0723], ["C", 0.5, 0.6667, 0.0723], ["C", 0.5, 0.1667, 0.0723], ["C", 0.6667, 0.5, 0.0723], ["C", 0.8333, 0.8333, 0.0723], ["C", 0.6667, 1.0, 0.0723], ["C", 0.8333, 0.3333, 0.0723], ["C", 0.0, 0.6667, 0.0723], ["C", 0.0, 0.1667, 0.0723], ["Si", 0.1667, 0.5, 0.1159], ["Si", 0.3333, 0.8333, 0.1159], ["Si", 0.1667, 1.0, 0.1159], ["Si", 0.3333, 0.3333, 0.1159], ["Si", 0.5, 0.6667, 0.1159], ["Si", 0.5, 0.1667, 0.1159], ["Si", 0.6667, 0.5, 0.1159], ["Si", 0.8333, 0.8333, 0.1159], ["Si", 0.6667, 1.0, 0.1159], ["Si", 0.8333, 0.3333, 0.1159], ["Si", 0.0, 0.6667, 0.1159], ["Si", 0.0, 0.1667, 0.1159], ["C", 0.1667, 0.6667, 0.1304], ["C", 0.3333, 0.0, 0.1304], ["C", 0.1667, 0.1667, 0.1304], ["C", 0.3333, 0.5, 0.1304], ["C", 0.5, 0.8333, 0.1304], ["C", 0.5, 0.3333, 0.1304], ["C", 0.6667, 0.6667, 0.1304], ["C", 0.8333, 0.0, 0.1304], ["C", 0.6667, 0.1667, 0.1304], ["C", 0.8333, 0.5, 0.1304], ["C", 0.0, 0.8333, 0.1304], ["C", 0.0, 0.3333, 0.1304], ["Si", 0.1667, 0.6667, 0.1739], ["Si", 0.3333, 0.0, 0.1739], ["Si", 0.1667, 0.1667, 0.1739], ["Si", 0.3333, 0.5, 0.1739], ["Si", 0.5, 0.8333, 0.1739], ["Si", 0.5, 0.3333, 0.1739], ["Si", 0.6667, 0.6667, 0.1739], ["Si", 0.8333, 0.0, 0.1739], ["Si", 0.6667, 0.1667, 0.1739], ["Si", 0.8333, 0.5, 0.1739], ["Si", 0.0, 0.8333, 0.1739], ["Si", 0.0, 0.3333, 0.1739], ["C", 1.0, 0.5, 0.1882], ["C", 0.1667, 0.8333, 0.1882], ["C", 0.0, 0.0, 0.1882], ["C", 0.1667, 0.3333, 0.1882], ["C", 0.3333, 0.6667, 0.1882], ["C", 0.3333, 0.1667, 0.1882], ["C", 0.5, 0.5, 0.1882], ["C", 0.6667, 0.8333, 0.1882], ["C", 0.5, 1.0, 0.1882], ["C", 0.6667, 0.3333, 0.1882], ["C", 0.8333, 0.6667, 0.1882], ["C", 0.8333, 0.1667, 0.1882], ["Si", 1.0, 0.5, 0.2318], ["Si", 0.1667, 0.8333, 0.2318], ["Si", 0.0, 0.0, 0.2318], ["Si", 0.1667, 0.3333, 0.2318], ["Si", 0.3333, 0.6667, 0.2318], ["Si", 0.3333, 0.1667, 0.2318], ["Si", 0.5, 0.5, 0.2318], ["Si", 0.6667, 0.8333, 0.2318], ["Si", 0.5, 1.0, 0.2318], ["Si", 0.6667, 0.3333, 0.2318], ["Si", 0.8333, 0.6667, 0.2318], ["Si", 0.8333, 0.1667, 0.2318], ["C", 0.1667, 0.6667, 0.2463], ["C", 0.3333, 0.0, 0.2463], ["C", 0.1667, 0.1667, 0.2463], ["C", 0.3333, 0.5, 0.2463], ["C", 0.5, 0.8333, 0.2463], ["C", 0.5, 0.3333, 0.2463], ["C", 0.6667, 0.6667, 0.2463], ["C", 0.8333, 0.0, 0.2463], ["C", 0.6667, 0.1667, 0.2463], ["C", 0.8333, 0.5, 0.2463], ["C", 0.0, 0.8333, 0.2463], ["C", 0.0, 0.3333, 0.2463], ["H", 0.1667, 0.6667, 0.2709], ["H", 0.3333, 0.0, 0.2709], ["H", 0.1667, 0.1667, 0.2709], ["H", 0.3333, 0.5, 0.2709], ["H", 0.5, 0.8333, 0.2709], ["H", 0.5, 0.3333, 0.2709], ["H", 0.6667, 0.6667, 0.2709], ["H", 0.8333, 0.0, 0.2709], ["H", 0.6667, 0.1667, 0.2709], ["H", 0.8333, 0.5, 0.2709], ["H", 0.0, 0.8333, 0.2709], ["H", 0.0, 0.3333, 0.2709], ["Ta", 0.6593, 0.1681, 0.7076], ["O", 0.5455, 0.3237, 0.7983], ["O", 0.6838, 0.3378, 0.6695], ["O", 0.1796, 0.8319, 0.6681], ["O", 0.8232, 0.6524, 0.9641], ["N", 0.1474, 0.1318, 0.9092], ["O", 0.4832, 0.5185, 0.6679], ["Ta", 0.6694, 0.4846, 0.7675], ["O", 0.3478, 0.198, 0.9625], ["O", 0.2111, 0.7798, 0.8436], ["O", 0.3162, 0.0039, 0.9173], ["O", 0.9674, 0.2774, 0.8215], ["O", 0.4083, 0.3954, 0.8442], ["O", 0.1916, 0.0964, 0.8359], ["La", 0.9439, 0.3218, 0.7676], ["N", 0.8154, 0.6875, 0.7788], ["Ta", 0.163, 0.0422, 0.7946], ["O", 0.4605, 0.6613, 0.726], ["O", 0.2617, 0.2364, 0.7782], ["N", 0.893, 0.6376, 0.845], ["Ta", 0.6015, 0.0728, 0.8636], ["O", 0.4851, 0.8902, 0.8826], ["O", 0.869, 0.8459, 0.9186], ["Ta", 0.3735, 0.3985, 0.8028], ["O", 0.3169, 0.4796, 0.9084], ["N", 0.4384, 0.2801, 0.9051], ["Ta", 0.2988, 0.307, 0.9283], ["N", 0.5347, 0.5511, 0.7802], ["O", 0.0163, 0.0014, 0.9626], ["Ta", 0.4541, 0.6754, 0.7691], ["O", 0.8362, 0.3481, 0.7155], ["Ta", 0.3342, 0.0077, 0.6975], ["O", 0.0793, 0.5769, 0.7914], ["Ta", 0.6823, 0.6865, 0.9342], ["O", 0.2919, 0.8327, 0.7196], ["N", 0.6672, 0.177, 0.7589], ["Ta", 0.8314, 0.5039, 0.932], ["O", 0.1806, 0.0327, 0.7199], ["La", 0.6212, 0.4174, 0.8637], ["O", 0.8221, 0.4544, 0.7844], ["Ta", 0.8097, 0.5088, 0.6978], ["O", 0.7978, 0.1076, 0.8723], ["O", 0.3054, 0.3451, 0.7184], ["O", 0.6412, 0.8409, 0.7781], ["Ta", 0.1385, 0.4811, 0.9354], ["O", 0.0951, 0.8393, 0.7929], ["O", 0.6811, 0.8319, 0.9631], ["O", 0.1542, 0.8506, 0.9629], ["O", 0.3019, 0.6419, 0.9604], ["O", 0.6824, 0.8433, 0.667], ["Ta", 0.1447, 0.1655, 0.6998], ["O", 0.824, 0.1646, 0.9636], ["O", 0.0791, 0.5199, 0.8518], ["Ta", 0.2631, 0.0883, 0.8771], ["O", 0.8291, 0.8567, 0.7233], ["O", 0.9941, 0.6953, 0.9183], ["N", 0.1676, 0.3393, 0.9598], ["O", 0.6697, 0.3396, 0.9606], ["Ta", 0.9262, 0.3214, 0.8594], ["Ta", 0.9501, 0.6514, 0.8031], ["Ta", 0.8204, 0.9856, 0.694], ["O", 0.3086, 0.6491, 0.6683], ["O", 0.4806, 0.1589, 0.7201], ["O", 0.586, 0.0301, 0.8211], ["O", 0.7389, 0.29, 0.8473], ["O", 0.9867, 0.1576, 0.7203], ["O", 0.3809, 0.6409, 0.8484], ["Ta", 0.2446, 0.6531, 0.818], ["O", 0.9884, 0.6397, 0.7199], ["La", 0.8869, 0.0869, 0.9233], ["Ta", 0.8208, 0.8625, 0.7664], ["N", 0.1137, 0.8921, 0.8819], ["O", 0.1853, 0.3411, 0.6683], ["Ta", 0.5419, 0.1383, 0.7913], ["N", 0.4966, 0.0294, 0.672], ["O", 0.2078, 0.6498, 0.9035], ["O", 0.4496, 0.1267, 0.8575], ["O", 0.8194, 0.6465, 0.6676], ["Ta", 0.3461, 0.5111, 0.6972], ["Ta", 0.4907, 0.1579, 0.9328], ["O", 0.5142, 0.523, 0.961], ["O", 0.0038, 0.5293, 0.6675], ["Ta", 0.3927, 0.6837, 0.889], ["O", 0.3026, 0.147, 0.6684], ["O", 0.3486, 0.0446, 0.7811], ["O", 0.0243, 0.334, 0.902], ["N", 0.9975, 0.029, 0.6692], ["O", 0.5741, 0.7208, 0.9046], ["O", 0.1766, 0.518, 0.7179], ["N", 0.9894, 0.4887, 0.9596], ["N", 0.6873, 0.5326, 0.9125], ["N", 0.284, 0.5119, 0.7926], ["Ta", 0.1523, 0.6631, 0.6992], ["Ta", 0.0758, 0.9053, 0.9284], ["O", 0.4995, 0.0316, 0.9635], ["O", 0.8073, 0.1495, 0.6693], ["O", 0.6329, 0.176, 0.9054], ["O", 0.6811, 0.0097, 0.7181], ["O", 0.3786, 0.7876, 0.7897], ["Ta", 0.0484, 0.6807, 0.8738], ["N", 0.6638, 0.4844, 0.7246], ["O", 0.8841, 0.4619, 0.8931], ["N", 0.9786, 0.0225, 0.7834]]}, "structure_after_r2scan": {"lattice_angstrom": [[9.228, 5.328, 0.0], [-9.228, 5.328, 0.0], [0.0, 0.0, 43.448]], "sites_fractional": [["Si", 0.9995, 0.5019, 0.63], ["Si", 0.1671, 0.8316, 0.63], ["Si", 0.9978, 0.002, 0.6306], ["Si", 0.1675, 0.3325, 0.6304], ["Si", 0.3302, 0.6638, 0.6301], ["Si", 0.3277, 0.162, 0.6305], ["Si", 0.4981, 0.5015, 0.6304], ["Si", 0.6671, 0.832, 0.63], ["Si", 0.5, 0.003, 0.6326], ["Si", 0.6676, 0.3308, 0.6312], ["Si", 0.8297, 0.6617, 0.631], ["Si", 0.8272, 0.1618, 0.6318], ["C", 0.1662, 0.666, 0.6154], ["C", 0.3324, 0.9989, 0.6161], ["C", 0.1654, 0.1664, 0.6156], ["C", 0.3317, 0.4992, 0.6155], ["C", 0.4987, 0.833, 0.6179], ["C", 0.4987, 0.3319, 0.6183], ["C", 0.6658, 0.6652, 0.6162], ["C", 0.8312, 0.9994, 0.6156], ["C", 0.6655, 0.1658, 0.6163], ["C", 0.8316, 0.4977, 0.6158], ["C", 0.9983, 0.832, 0.6177], ["C", 0.9978, 0.3313, 0.6182], ["Si", 0.1667, 0.6666, 0.5724], ["Si", 0.3334, 0.9998, 0.5729], ["Si", 0.1664, 0.1666, 0.5726], ["Si", 0.3329, 0.4998, 0.5725], ["Si", 0.4997, 0.8336, 0.5734], ["Si", 0.4998, 0.3329, 0.5734], ["Si", 0.6666, 0.6664, 0.5728], ["Si", 0.8329, 0.0001, 0.5727], ["Si", 0.6664, 0.1663, 0.573], ["Si", 0.8328, 0.4993, 0.5727], ["Si", 0.9995, 0.8331, 0.5733], ["Si", 0.9992, 0.3325, 0.5734], ["C", 0.1667, 0.5, 0.5584], ["C", 0.3333, 0.8333, 0.5584], ["C", 0.1667, 1.0, 0.5584], ["C", 0.3333, 0.3333, 0.5584], ["C", 0.5, 0.6667, 0.5584], ["C", 0.5, 0.1667, 0.5584], ["C", 0.6667, 0.5, 0.5584], ["C", 0.8333, 0.8333, 0.5584], ["C", 0.6667, 1.0, 0.5584], ["C", 0.8333, 0.3333, 0.5584], ["C", 0.0, 0.6667, 0.5584], ["C", 0.0, 0.1667, 0.5584], ["Si", 0.1667, 0.5, 0.5148], ["Si", 0.3333, 0.8333, 0.5148], ["Si", 0.1667, 1.0, 0.5148], ["Si", 0.3333, 0.3333, 0.5148], ["Si", 0.5, 0.6667, 0.5148], ["Si", 0.5, 0.1667, 0.5148], ["Si", 0.6667, 0.5, 0.5148], ["Si", 0.8333, 0.8333, 0.5148], ["Si", 0.6667, 1.0, 0.5148], ["Si", 0.8333, 0.3333, 0.5148], ["Si", 0.0, 0.6667, 0.5148], ["Si", 0.0, 0.1667, 0.5148], ["C", 0.1667, 0.6667, 0.5003], ["C", 0.3333, 0.0, 0.5003], ["C", 0.1667, 0.1667, 0.5003], ["C", 0.3333, 0.5, 0.5003], ["C", 0.5, 0.8333, 0.5003], ["C", 0.5, 0.3333, 0.5003], ["C", 0.6667, 0.6667, 0.5003], ["C", 0.8333, 0.0, 0.5003], ["C", 0.6667, 0.1667, 0.5003], ["C", 0.8333, 0.5, 0.5003], ["C", 0.0, 0.8333, 0.5003], ["C", 0.0, 0.3333, 0.5003], ["Si", 0.1667, 0.6667, 0.4569], ["Si", 0.3333, 0.0, 0.4569], ["Si", 0.1667, 0.1667, 0.4569], ["Si", 0.3333, 0.5, 0.4569], ["Si", 0.5, 0.8333, 0.4569], ["Si", 0.5, 0.3333, 0.4569], ["Si", 0.6667, 0.6667, 0.4569], ["Si", 0.8333, 0.0, 0.4569], ["Si", 0.6667, 0.1667, 0.4569], ["Si", 0.8333, 0.5, 0.4569], ["Si", 0.0, 0.8333, 0.4569], ["Si", 0.0, 0.3333, 0.4569], ["C", 1.0, 0.5, 0.4425], ["C", 0.1667, 0.8333, 0.4425], ["C", 0.0, 0.0, 0.4425], ["C", 0.1667, 0.3333, 0.4425], ["C", 0.3333, 0.6667, 0.4425], ["C", 0.3333, 0.1667, 0.4425], ["C", 0.5, 0.5, 0.4425], ["C", 0.6667, 0.8333, 0.4425], ["C", 0.5, 1.0, 0.4425], ["C", 0.6667, 0.3333, 0.4425], ["C", 0.8333, 0.6667, 0.4425], ["C", 0.8333, 0.1667, 0.4425], ["Si", 1.0, 0.5, 0.3989], ["Si", 0.1667, 0.8333, 0.3989], ["Si", 0.0, 0.0, 0.3989], ["Si", 0.1667, 0.3333, 0.3989], ["Si", 0.3333, 0.6667, 0.3989], ["Si", 0.3333, 0.1667, 0.3989], ["Si", 0.5, 0.5, 0.3989], ["Si", 0.6667, 0.8333, 0.3989], ["Si", 0.5, 1.0, 0.3989], ["Si", 0.6667, 0.3333, 0.3989], ["Si", 0.8333, 0.6667, 0.3989], ["Si", 0.8333, 0.1667, 0.3989], ["C", 0.1667, 0.6667, 0.3844], ["C", 0.3333, 0.0, 0.3844], ["C", 0.1667, 0.1667, 0.3844], ["C", 0.3333, 0.5, 0.3844], ["C", 0.5, 0.8333, 0.3844], ["C", 0.5, 0.3333, 0.3844], ["C", 0.6667, 0.6667, 0.3844], ["C", 0.8333, 0.0, 0.3844], ["C", 0.6667, 0.1667, 0.3844], ["C", 0.8333, 0.5, 0.3844], ["C", 0.0, 0.8333, 0.3844], ["C", 0.0, 0.3333, 0.3844], ["H", 0.1667, 0.6667, 0.3598], ["H", 0.3333, 0.0, 0.3598], ["H", 0.1667, 0.1667, 0.3598], ["H", 0.3333, 0.5, 0.3598], ["H", 0.5, 0.8333, 0.3598], ["H", 0.5, 0.3333, 0.3598], ["H", 0.6667, 0.6667, 0.3598], ["H", 0.8333, 0.0, 0.3598], ["H", 0.6667, 0.1667, 0.3598], ["H", 0.8333, 0.5, 0.3598], ["H", 0.0, 0.8333, 0.3598], ["H", 0.0, 0.3333, 0.3598], ["Si", 0.0001, 0.4976, 0.9998], ["Si", 0.1652, 0.8344, 0.0001], ["Si", 0.004, 0.9989, 0.9999], ["Si", 0.1667, 0.3326, 0.9995], ["Si", 0.3299, 0.6628, 0.9981], ["Si", 0.3355, 0.172, 0.0009], ["Si", 0.5044, 0.506, 0.999], ["Si", 0.6718, 0.8357, 0.9998], ["Si", 0.5006, 0.0025, 0.0007], ["Si", 0.6683, 0.3329, 0.9998], ["Si", 0.8342, 0.6645, 0.0019], ["Si", 0.8334, 0.1667, 0.0002], ["C", 0.1669, 0.6675, 0.0136], ["C", 0.3327, 0.002, 0.0142], ["C", 0.1679, 0.1674, 0.0144], ["C", 0.335, 0.5003, 0.0137], ["C", 0.4997, 0.8323, 0.0123], ["C", 0.5035, 0.3374, 0.0139], ["C", 0.669, 0.6684, 0.0149], ["C", 0.837, 0.0011, 0.0143], ["C", 0.6672, 0.1675, 0.015], ["C", 0.834, 0.4978, 0.0146], ["C", 0.9995, 0.8321, 0.0151], ["C", 0.0013, 0.3332, 0.0146], ["Si", 0.1666, 0.6666, 0.0574], ["Si", 0.3329, 0.0003, 0.0579], ["Si", 0.1666, 0.1669, 0.0579], ["Si", 0.3336, 0.5, 0.0574], ["Si", 0.4996, 0.8326, 0.0571], ["Si", 0.5008, 0.3343, 0.0577], ["Si", 0.6668, 0.6669, 0.0581], ["Si", 0.8342, 0.0001, 0.0577], ["Si", 0.6668, 0.1672, 0.058], ["Si", 0.8333, 0.499, 0.0581], ["Si", 0.9997, 0.8331, 0.0582], ["Si", 0.0004, 0.3333, 0.0578], ["C", 0.1667, 0.5, 0.0723], ["C", 0.3333, 0.8333, 0.0723], ["C", 0.1667, 1.0, 0.0723], ["C", 0.3333, 0.3333, 0.0723], ["C", 0.5, 0.6667, 0.0723], ["C", 0.5, 0.1667, 0.0723], ["C", 0.6667, 0.5, 0.0723], ["C", 0.8333, 0.8333, 0.0723], ["C", 0.6667, 1.0, 0.0723], ["C", 0.8333, 0.3333, 0.0723], ["C", 0.0, 0.6667, 0.0723], ["C", 0.0, 0.1667, 0.0723], ["Si", 0.1667, 0.5, 0.1159], ["Si", 0.3333, 0.8333, 0.1159], ["Si", 0.1667, 1.0, 0.1159], ["Si", 0.3333, 0.3333, 0.1159], ["Si", 0.5, 0.6667, 0.1159], ["Si", 0.5, 0.1667, 0.1159], ["Si", 0.6667, 0.5, 0.1159], ["Si", 0.8333, 0.8333, 0.1159], ["Si", 0.6667, 1.0, 0.1159], ["Si", 0.8333, 0.3333, 0.1159], ["Si", 0.0, 0.6667, 0.1159], ["Si", 0.0, 0.1667, 0.1159], ["C", 0.1667, 0.6667, 0.1304], ["C", 0.3333, 0.0, 0.1304], ["C", 0.1667, 0.1667, 0.1304], ["C", 0.3333, 0.5, 0.1304], ["C", 0.5, 0.8333, 0.1304], ["C", 0.5, 0.3333, 0.1304], ["C", 0.6667, 0.6667, 0.1304], ["C", 0.8333, 0.0, 0.1304], ["C", 0.6667, 0.1667, 0.1304], ["C", 0.8333, 0.5, 0.1304], ["C", 0.0, 0.8333, 0.1304], ["C", 0.0, 0.3333, 0.1304], ["Si", 0.1667, 0.6667, 0.1739], ["Si", 0.3333, 0.0, 0.1739], ["Si", 0.1667, 0.1667, 0.1739], ["Si", 0.3333, 0.5, 0.1739], ["Si", 0.5, 0.8333, 0.1739], ["Si", 0.5, 0.3333, 0.1739], ["Si", 0.6667, 0.6667, 0.1739], ["Si", 0.8333, 0.0, 0.1739], ["Si", 0.6667, 0.1667, 0.1739], ["Si", 0.8333, 0.5, 0.1739], ["Si", 0.0, 0.8333, 0.1739], ["Si", 0.0, 0.3333, 0.1739], ["C", 1.0, 0.5, 0.1882], ["C", 0.1667, 0.8333, 0.1882], ["C", 0.0, 0.0, 0.1882], ["C", 0.1667, 0.3333, 0.1882], ["C", 0.3333, 0.6667, 0.1882], ["C", 0.3333, 0.1667, 0.1882], ["C", 0.5, 0.5, 0.1882], ["C", 0.6667, 0.8333, 0.1882], ["C", 0.5, 1.0, 0.1882], ["C", 0.6667, 0.3333, 0.1882], ["C", 0.8333, 0.6667, 0.1882], ["C", 0.8333, 0.1667, 0.1882], ["Si", 1.0, 0.5, 0.2318], ["Si", 0.1667, 0.8333, 0.2318], ["Si", 0.0, 0.0, 0.2318], ["Si", 0.1667, 0.3333, 0.2318], ["Si", 0.3333, 0.6667, 0.2318], ["Si", 0.3333, 0.1667, 0.2318], ["Si", 0.5, 0.5, 0.2318], ["Si", 0.6667, 0.8333, 0.2318], ["Si", 0.5, 1.0, 0.2318], ["Si", 0.6667, 0.3333, 0.2318], ["Si", 0.8333, 0.6667, 0.2318], ["Si", 0.8333, 0.1667, 0.2318], ["C", 0.1667, 0.6667, 0.2463], ["C", 0.3333, 0.0, 0.2463], ["C", 0.1667, 0.1667, 0.2463], ["C", 0.3333, 0.5, 0.2463], ["C", 0.5, 0.8333, 0.2463], ["C", 0.5, 0.3333, 0.2463], ["C", 0.6667, 0.6667, 0.2463], ["C", 0.8333, 0.0, 0.2463], ["C", 0.6667, 0.1667, 0.2463], ["C", 0.8333, 0.5, 0.2463], ["C", 0.0, 0.8333, 0.2463], ["C", 0.0, 0.3333, 0.2463], ["H", 0.1667, 0.6667, 0.2709], ["H", 0.3333, 0.0, 0.2709], ["H", 0.1667, 0.1667, 0.2709], ["H", 0.3333, 0.5, 0.2709], ["H", 0.5, 0.8333, 0.2709], ["H", 0.5, 0.3333, 0.2709], ["H", 0.6667, 0.6667, 0.2709], ["H", 0.8333, 0.0, 0.2709], ["H", 0.6667, 0.1667, 0.2709], ["H", 0.8333, 0.5, 0.2709], ["H", 0.0, 0.8333, 0.2709], ["H", 0.0, 0.3333, 0.2709], ["Ta", 0.6616, 0.1625, 0.7055], ["O", 0.5291, 0.2852, 0.8026], ["O", 0.685, 0.3315, 0.6693], ["O", 0.1826, 0.8272, 0.6681], ["O", 0.8278, 0.6484, 0.9638], ["N", 0.1501, 0.1197, 0.9081], ["O", 0.4864, 0.5149, 0.6679], ["Ta", 0.6657, 0.4383, 0.7709], ["O", 0.3488, 0.1941, 0.9625], ["O", 0.1571, 0.7525, 0.8295], ["O", 0.3173, 0.9996, 0.9182], ["O", 0.9789, 0.263, 0.824], ["O", 0.407, 0.3801, 0.8453], ["O", 0.1942, 0.0845, 0.8346], ["La", 0.9286, 0.2833, 0.7711], ["N", 0.7925, 0.6367, 0.7843], ["Ta", 0.1545, 0.0227, 0.7934], ["O", 0.4708, 0.6471, 0.7273], ["O", 0.2577, 0.2094, 0.7761], ["N", 0.8832, 0.6205, 0.8464], ["Ta", 0.6092, 0.0647, 0.8647], ["O", 0.486, 0.8827, 0.8834], ["O", 0.8754, 0.8391, 0.9179], ["Ta", 0.3612, 0.3668, 0.8037], ["O", 0.3229, 0.4749, 0.9086], ["N", 0.4415, 0.2741, 0.9055], ["Ta", 0.298, 0.2975, 0.9277], ["N", 0.5238, 0.506, 0.7803], ["O", 0.0215, 0.997, 0.9623], ["Ta", 0.4755, 0.6567, 0.7704], ["O", 0.8395, 0.3378, 0.7144], ["Ta", 0.3345, 0.0004, 0.6976], ["O", 0.0814, 0.5612, 0.7854], ["Ta", 0.6862, 0.6813, 0.9338], ["O", 0.2966, 0.8272, 0.7194], ["N", 0.6611, 0.1828, 0.7603], ["Ta", 0.8368, 0.4986, 0.9322], ["O", 0.1805, 0.0245, 0.7195], ["La", 0.628, 0.4111, 0.8632], ["O", 0.8242, 0.4254, 0.7929], ["Ta", 0.8131, 0.5013, 0.6985], ["O", 0.8025, 0.0962, 0.874], ["O", 0.3101, 0.3371, 0.7178], ["O", 0.6668, 0.8038, 0.7779], ["Ta", 0.1451, 0.4802, 0.9358], ["O", 0.045, 0.82, 0.7796], ["O", 0.688, 0.832, 0.9623], ["O", 0.1533, 0.8414, 0.9627], ["O", 0.3029, 0.637, 0.9606], ["O", 0.6838, 0.8376, 0.6677], ["Ta", 0.147, 0.1602, 0.6995], ["O", 0.8273, 0.164, 0.9634], ["O", 0.0811, 0.5134, 0.8501], ["Ta", 0.2693, 0.082, 0.8759], ["O", 0.8367, 0.845, 0.7239], ["O", 0.9959, 0.6893, 0.9167], ["N", 0.1703, 0.3341, 0.9595], ["O", 0.6703, 0.3345, 0.9606], ["Ta", 0.9343, 0.3108, 0.8613], ["Ta", 0.9545, 0.6312, 0.8044], ["Ta", 0.8203, 0.9731, 0.6958], ["O", 0.3113, 0.6441, 0.6683], ["O", 0.4826, 0.1511, 0.7193], ["O", 0.5923, 0.0171, 0.822], ["O", 0.7464, 0.278, 0.8496], ["O", 0.9888, 0.1474, 0.721], ["O", 0.3764, 0.6415, 0.8477], ["Ta", 0.2408, 0.6298, 0.8137], ["O", 0.9919, 0.6355, 0.7198], ["La", 0.8919, 0.0775, 0.925], ["Ta", 0.855, 0.8325, 0.767], ["N", 0.1316, 0.8817, 0.88], ["O", 0.1871, 0.3357, 0.6685], ["Ta", 0.5272, 0.108, 0.7925], ["N", 0.4987, 0.0247, 0.6717], ["O", 0.2113, 0.6416, 0.9024], ["O", 0.4543, 0.1153, 0.8578], ["O", 0.8159, 0.6378, 0.6683], ["Ta", 0.35, 0.5051, 0.6975], ["Ta", 0.494, 0.1531, 0.9336], ["O", 0.5214, 0.5258, 0.9611], ["O", 0.0058, 0.5251, 0.6675], ["Ta", 0.3969, 0.6761, 0.8886], ["O", 0.3009, 0.1395, 0.6683], ["O", 0.3337, 0.0066, 0.7816], ["O", 0.034, 0.3259, 0.9019], ["N", 0.9951, 0.0244, 0.6696], ["O", 0.5813, 0.7131, 0.9031], ["O", 0.1839, 0.5144, 0.7174], ["N", 0.9955, 0.487, 0.9597], ["N", 0.693, 0.5264, 0.9125], ["N", 0.282, 0.4882, 0.7936], ["Ta", 0.1556, 0.6571, 0.699], ["Ta", 0.0834, 0.898, 0.9277], ["O", 0.5, 0.024, 0.9636], ["O", 0.8037, 0.1394, 0.6696], ["O", 0.6338, 0.1669, 0.9061], ["O", 0.6888, 0.0114, 0.7198], ["O", 0.394, 0.7688, 0.7891], ["Ta", 0.0451, 0.6682, 0.8718], ["N", 0.6746, 0.4678, 0.7278], ["O", 0.8926, 0.4528, 0.894], ["N", 0.9727, 0.0171, 0.7845]]}, "definitions": "The barrier for holes is the channel's valence edge less the insulator's, and that for electrons is the insulator's conduction edge less the channel's. By our own rule, the glass's valence edge passes over one filled level for every 20 anions, which in oxides usually puts it 0.2 to 0.7 eV under the highest, and with nitrogen can put it further. Its conduction edge passes over up to as many empty levels that are spread over fewer than ten atoms.", "run_times": ["r²SCAN and HSE06 on the channel's crystal (8 atoms): 8 s on 16 vCPUs (Intel Xeon).", "melt, quench and vibrations of the glass with PET-MAD, 6 runs (99 atoms): 1,148 to 2,768 s each on 4 vCPUs (AMD EPYC, Intel Xeon).", "r²SCAN relaxation of the glass in the DFT code, 6 runs (99 atoms): 206 to 653 s each on 16 vCPUs (AMD EPYC, Intel Xeon).", "levels of the glass in the DFT code, once with HSE06 and twice with dielectric-dependent PBE0, 6 runs (99 atoms): 255 to 843 s each on 16 vCPUs (AMD EPYC).", "melt and quench of the insulator on the channel with PET-MAD, 10 runs (271 atoms): 678 to 1,965 s each on 16 vCPUs (AMD EPYC, Intel Xeon).", "r²SCAN relaxation of the stack in the DFT code, 10 runs (367 atoms): 216 to 543 s each on 16 vCPUs (AMD EPYC, Intel Xeon)."]}